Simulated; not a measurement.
{"material": "amorphous In₃₅Mg₂₉Sn₂₃Hf₁₃ oxide", "nominal_atomic_percent": {"Hf": 5.13, "In": 13.81, "Mg": 11.44, "O": 60.55, "Sn": 9.07}, "how_its_cells_were_made": "The learned potential PET-MAD-S 1.6 cooled 6 melts of about 101 atoms (starting temperature 3600 to 4100 K) at 78 to 250 K/ps, with its pressure corrected to DFT's, to 45% of their starting temperature, and then to 300 K in a few ps. VASP, in r²SCAN+rVV10 without spin, then relaxed each glass's atoms and volume at 0 K. Springs kept the hot anions from pairing. So fast a quench leaves more disorder than a real glass has, and the composition may really crystallise or unmix.", "cell": "Number 3 of 6. One cell's values scatter about the glass's.", "atoms_in_the_cell": {"Hf": 5, "In": 14, "Mg": 11, "O": 60, "Sn": 9}, "structure": {"method": "A learned potential's quench, last relaxed in r²SCAN+rVV10 by our DFT code.", "cubic_cell_side_angstrom": 10.675, "positions_angstrom": {"Hf": [[9.42, 8.06, 8.62], [3.99, 0.54, 9.2], [7.22, 10.3, 9.3], [2.22, 3.98, 8.83], [3.51, 3.3, 2.9]], "In": [[0.37, 6.38, 0.33], [7.5, 8.79, 3.83], [2.18, 0.79, 6.27], [1.69, 6.05, 3.0], [0.79, 0.53, 9.4], [0.04, 8.83, 3.15], [4.12, 5.95, 6.58], [5.6, 6.19, 3.64], [2.39, 0.44, 1.77], [9.56, 4.82, 8.82], [3.13, 8.49, 4.21], [7.75, 7.22, 0.98], [5.01, 0.35, 4.27], [2.06, 8.12, 8.0]], "Mg": [[0.88, 3.31, 1.03], [7.73, 2.05, 3.95], [5.05, 8.94, 6.55], [9.6, 10.34, 0.91], [7.21, 0.38, 6.43], [8.82, 2.32, 0.9], [9.78, 2.52, 6.57], [4.69, 8.77, 1.41], [6.8, 4.33, 1.13], [10.56, 7.13, 5.79], [0.3, 1.52, 3.7]], "O": [[7.71, 1.25, 8.16], [10.56, 1.71, 0.21], [5.53, 3.78, 7.85], [7.96, 5.48, 2.18], [9.52, 2.62, 2.84], [5.49, 4.72, 5.37], [0.78, 2.6, 5.32], [10.6, 5.45, 4.69], [0.36, 10.64, 2.26], [8.87, 8.73, 2.0], [9.13, 6.39, 7.23], [4.1, 7.71, 7.84], [8.27, 3.83, 7.48], [0.65, 7.29, 9.18], [1.29, 7.68, 4.37], [6.23, 7.86, 2.34], [6.22, 6.39, 7.46], [0.08, 4.98, 2.0], [3.69, 6.92, 2.52], [8.23, 3.92, 4.89], [3.74, 9.86, 2.78], [2.7, 4.7, 4.24], [9.84, 9.66, 9.79], [3.72, 2.15, 4.62], [5.54, 10.11, 8.18], [2.39, 10.19, 8.11], [7.41, 6.66, 4.67], [0.85, 10.57, 4.9], [5.08, 4.61, 2.23], [0.44, 3.97, 7.56], [3.54, 5.27, 9.53], [1.77, 2.31, 2.51], [7.09, 2.63, 1.97], [7.26, 8.22, 9.64], [5.42, 10.17, 0.14], [4.22, 7.65, 10.59], [3.63, 10.0, 5.57], [8.35, 9.54, 7.52], [6.08, 5.81, 0.0], [9.11, 6.52, 10.15], [4.6, 7.38, 5.13], [7.92, 0.57, 0.34], [4.3, 1.69, 1.93], [6.38, 9.66, 5.34], [9.39, 8.72, 4.81], [8.86, 1.03, 5.41], [8.12, 3.69, 10.25], [3.1, 4.02, 6.89], [5.6, 1.85, 9.96], [0.64, 4.49, 10.06], [6.24, 1.78, 5.4], [1.09, 7.64, 1.71], [0.14, 0.95, 7.44], [1.91, 6.32, 6.63], [6.7, 0.19, 3.0], [3.9, 1.47, 7.32], [2.52, 2.2, 9.48], [0.14, 8.61, 7.11], [2.59, 4.56, 1.4], [2.57, 10.5, 10.55]], "Sn": [[5.56, 7.13, 9.18], [4.06, 5.8, 0.77], [9.31, 4.59, 3.35], [9.96, 10.19, 6.18], [1.38, 4.45, 5.78], [6.1, 1.06, 1.25], [7.51, 5.37, 6.21], [6.94, 2.93, 8.83], [4.8, 2.91, 6.22]]}}, "density": {"method": "The volume that VASP's r²SCAN+rVV10 gave after the learned potential's quench.", "known_error": "It was 4% from the measured density (root mean square) in 45 oxide glasses and dense films.", "g_per_cm3": 6.55}, "thermal_conductivity": {"method": "Calculated by the harmonic theory of Allen and Feldman, in r²SCAN+rVV10 without spin, by our plane-wave PAW DFT code. That relaxed the cell's atoms again at its volume, to 0.003 eV/Å, and found its force constants by perturbation theory, at 500 eV and Γ. They were interpolated to 4×4×4 wavevectors, with the long-ranged forces of the Born charges. A mode's diffusivity sums its couplings to the others by the heat flux, and we gave that sum's delta function a Gaussian's standard deviation of 1.2 meV, which is four spacings of the lower half of the modes. The modes have Bose–Einstein statistics, and the structure is frozen at every temperature. Anharmonicity, the long free paths of sound waves, any electrons' heat and a film's interfaces are left out.", "known_error": "It usually reads low, and it failed its check on films. For about 55 bulk oxide glasses at room temperature, it gave a median 0.8 of the measured value, and 0.65 to 1.1 for eight in ten. About a quarter of those were measured as diffusivities, which we multiplied by our own heat capacities. For 19 oxide and nitride films the median was 0.8 too, but that range was 0.5 to 1.6, and it predicted the changes between one laboratory's films no better than assuming none. In–Zn and In–Ga–Zn oxides read 0.45 to 0.75, and no oxide of Hf or Zr could be checked. Other temperatures are nearly unchecked, and the cold values can be much lower still, as Si₃N₄'s was at 100 K.", "cautions": ["Some of these results are doubtful; see the notes after them."], "at_300_k_w_per_m_k": 0.89, "along_x_y_and_z_at_300_k_w_per_m_k": [0.907, 0.845, 0.917], "by_temperature_w_per_m_k": {"100 K": 0.452, "150 K": 0.622, "200 K": 0.745, "250 K": 0.83, "300 K": 0.89, "400 K": 0.961, "500 K": 1.0, "600 K": 1.02}, "notes_on_the_results": {"cautions": ["In this cell, some interpolated modes away from Γ are imaginary, and are left out.", "In this cell, halving or doubling the Gaussian changes the value at 100 K by 10%."]}}, "dielectric_response": {"method": "Perturbation theory in r²SCAN+rVV10 by our DFT code, on a shifted 2×2×2 mesh, with the ions' part from the harmonic modes at Γ. One soft mode can dominate that part in a cell.", "known_error": "These weren't themselves checked against measurements. In 356 oxide cells both constants were a median 2% above those of a method in VASP, whose static constant erred by about 25% against measured oxides. That one was 1.6 to 1.8 times too high for five of nine films with much La or Zr, and only 0.4 to 0.6 of the four highest measured constants, those of Nb₂O₅, SrTa₂O₆, LaLuO₃ and a bismuth borate.", "electronic_dielectric_constant": 4.02, "static_dielectric_constant": 17.3, "mean_born_charges_e": {"Hf": 4.73, "In": 3.25, "Mg": 2.14, "O": -2.14, "Sn": 3.96}}, "notes_on_the_results": {"remarks": ["2 of the 6 melts showed Bragg peaks at first, and ended amorphous only when cooled again, faster."]}, "run_times": ["r²SCAN+rVV10 relaxation, perturbation theory with a field and Allen–Feldman sums in our DFT code (99 atoms): 676 s on 16 vCPUs (AMD EPYC)."]}